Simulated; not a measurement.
{"formula": "Sc4HfPt5", "space_group": "P4/mmm", "property": "Bader charges", "method": {"name": "r²SCAN, with Bader's analysis of the density", "program": "our DFT code", "known_error": "In our tests on over 100 crystals, our DFT code's and VASP's mean charges of an element differed by 0.01 e in the median, and by about 0.3 e at most, in perchlorates, where our DFT code's match a calculation with all the electrons."}, "notes": ["A Bader charge is not an oxidation state: in a salt it's usually smaller, and in an alloy it also counts how the atoms share the space.", "Our own script averages the atoms' charges, and gives any maximum of the density on a bond between two like atoms of a non-metal or metalloid to those atoms.", "Electrons between the atoms, as in an electride, count as an atom's unless the density has a maximum there.", "The values leave out spin–orbit coupling."], "structure": {"cell": {"a": 3.292, "c": 16.521}, "sites": [["Sc", "2g", 0, 0, 0.2028], ["Sc", "2g", 0, 0, 0.4007], ["Hf", "1a", 0, 0, 0], ["Pt", "1d", 0.5, 0.5, 0.5], ["Pt", "2h", 0.5, 0.5, 0.0963], ["Pt", "2h", 0.5, 0.5, 0.3008]], "relaxed_in": "r²SCAN", "starting_structure": "a calculated one from the Alexandria database"}, "values": {"mean_charges_e": {"Sc": 1.68, "Hf": 1.87, "Pt": -1.72}, "mean_basin_volumes_Å3": {"Sc": 10.2, "Hf": 12.4, "Pt": 25.2}}, "ground_state": {"method": "r²SCAN", "program": "our DFT code", "energy_above_hull_meV_per_atom": 55, "magnetic_order": "none"}, "run_times": {"this_property": ["Our DFT code, r²SCAN single point with Bader charges (10 atoms, 484 k-points): 27 s on 4 vCPUs (AMD EPYC)."]}}